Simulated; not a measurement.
{"formula": "C14H18Br2N2", "space_group": "P1", "property": "spin–orbit splittings at the band edges", "method": {"name": "r²SCAN with spin–orbit coupling", "program": "dft", "known_error": "In our tests on 11 semiconductors with no atom heavier than tellurium, r²SCAN's split-off energies were typically 5% under the measured ones (in Carrier and Wei, arXiv:cond-mat/0403409), while its gaps are usually too narrow, and its spin splittings have had only one test against measurement (Sakano et al., arXiv:1205.3005)."}, "notes": ["The bands, and so the gap, were made self-consistent with spin–orbit coupling, with no atom moved.", "Coordinates of k are in the reciprocal axes of the conventional cell.", "The remaining notes are on the crystal's structure and ground state.", "In a crystal of molecules, the gap in r²SCAN+rVV10 was typically 35 to 45% narrower than by G₀W₀ in our tests."], "values": {"r²SCAN_gap_without_the_coupling_eV": 2.48, "r²SCAN_gap_with_the_coupling_eV": 2.37, "valence_top_at": "near k = (−0.21, 0.17, 0.25)", "conduction_bottom_at": "near k = (−0.5, 0.5, 0.04)", "valence_spin_splitting_meV": 85, "conduction_spin_splitting_meV": 0, "conduction_spin_splitting_coefficient_α_eV_Å": "under 0.05"}, "structure": {"cell": {"a": 6, "b": 7.184, "c": 9.678, "alpha": 94.96, "beta": 103.68, "gamma": 113.85}, "sites": [["C", "1a", 0, 0, 0], ["C", "1a", 0.0214, 0.5025, 0.8446], ["C", "1a", 0.1205, 0.4394, 0.7238], ["C", "1a", 0.174, 0.9437, 0.238], ["C", "1a", 0.2142, 0.0382, 0.117], ["C", "1a", 0.3851, 0.9876, 0.357], ["C", "1a", 0.4681, 0.1685, 0.1224], ["C", "1a", 0.6651, 0.2063, 0.242], ["C", "1a", 0.7205, 0.7782, 0.1236], ["C", "1a", 0.7587, 0.8744, 0.0045], ["C", "1a", 0.7958, 0.5381, 0.765], ["C", "1a", 0.8341, 0.1697, 0.4899], ["C", "1a", 0.9058, 0.3801, 0.5808], ["C", "1a", 0.925, 0.8117, 0.2392], ["H", "1a", 0.0287, 0.0687, 0.9065], ["H", "1a", 0.1669, 0.3094, 0.7416], ["H", "1a", 0.1657, 0.6431, 0.9223], ["H", "1a", 0.2892, 0.5693, 0.7159], ["H", "1a", 0.3651, 0.9232, 0.453], ["H", "1a", 0.5064, 0.2377, 0.0304], ["H", "1a", 0.5295, 0.6795, 0.1264], ["H", "1a", 0.5686, 0.24, 0.6446], ["H", "1a", 0.571, 0.4256, 0.5454], ["H", "1a", 0.5958, 0.8516, 0.9149], ["H", "1a", 0.6495, 0.508, 0.8197], ["H", "1a", 0.7784, 0.0453, 0.5502], ["H", "1a", 0.8642, 0.3055, 0.2544], ["H", "1a", 0.8562, 0.6926, 0.7397], ["H", "1a", 0.8968, 0.7409, 0.3321], ["H", "1a", 0.9597, 0.5002, 0.5168], ["H", "1a", 0.9579, 0.3778, 0.904], ["H", "1a", 0.9985, 0.1772, 0.4567], ["N", "1a", 0.6192, 0.116, 0.358], ["N", "1a", 0.6849, 0.3843, 0.6253], ["Br", "1a", 0.3181, 0.9849, 0.7158], ["Br", "1a", 0.374, 0.5308, 0.3794]], "relaxed_in": "r²SCAN+rVV10", "starting_structure": "a measured one from the Crystallography Open Database"}, "ground_state": {"method": "r²SCAN+rVV10", "program": "dft", "energy_above_hull_meV_per_atom": 154, "magnetic_order": "none"}, "notes_on_the_results": {"notes": ["Without the coupling, neither edge is a threefold level that lies clear of the other bands, so no split-off energy is given.", "Spins at the valence edge: the band's two branches lie 85 meV apart, with their spins roughly along [2 0 1]. The edge is a valley away from the k-points at which time reversal makes them meet, so it has no linear coefficient. Of such points the band comes nearest to the edge at the zone-boundary point k = (0, 0, 0.5), 33 meV lower, near which its branches part by 2αk, with α of 0.28 eV Å roughly along [1 −2 0] and next to nothing across it.", "Spins at the conduction edge: the band's two branches lie within 1 meV of each other. Near the zone-boundary point k = (0.5, −0.5, 0) they have no splitting that is linear in k, or one with a coefficient under 0.05 eV Å. The fit gives about 0.005, which is too small to be resolved here.", "The remaining notes are on the crystal's structure and ground state.", "Its volume ends 5% smaller than in the measured structure from which it began. The calculation leaves out thermal and zero-point expansion."]}, "run_times": {"this_property": ["r²SCAN single point, 2 runs (36 atoms): 10 s (30 k-points) and 26 s (120 k-points) on 16 vCPUs (AMD EPYC).", "r²SCAN single point with band energies, 2 runs (36 atoms, 30 k-points): 12 s (bands at 31 k-points) and 18 s (bands at 78 k-points) on 16 vCPUs (AMD EPYC).", "r²SCAN+SOC single point with band energies (36 atoms, 30 k-points, with a search for the band edges over many further k-points): 66 s on 16 vCPUs (AMD EPYC).", "Together these used 35 vCPU-minutes."]}}